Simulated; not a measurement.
{"formula": "Rb2Pm2NpS6", "space_group": "C2/m", "property": "relaxed structure and formation energy", "method": {"name": "r²SCAN+rVV10", "program": "Our DFT code, and our DFT code for spin–orbit coupling", "known_error": "On compounds of Pa to Cm in our tests, with or without rVV10, it missed over 50 measured formation enthalpies by 0.07 to 0.08 eV per atom and 147 volumes by 2.2% on average."}, "notes": ["A learned potential took the relaxation's first steps, and DFT finished it. No distortion of lower symmetry was looked for, except any that an order of spins or orbitals brings, so the crystal may be unstable against one.", "The values with spin–orbit coupling rest on a further run, with no atom moved and the spins started along c. All the others leave it out. With Pa to Cm we haven't tested the coupling's effect on the formation energy against measurement, and it can differ much between functionals and between programs.", "The hull is built from a list of measured and predicted phases of these elements, in the same method. Most of those were relaxed by a learned potential and then loosely by DFT, which in a few left the potential's cell as it was.", "The density takes Pm's mass number as 145.", "A label such as S1 counts that element's sites, in the structure's order.", "The formation energy is relative to bcc Rb, double hcp Pm, α-Np and orthorhombic S₈.", "Our list of phases has no other structure of this formula, so none was compared.", "Pm is calculated as trivalent, with its 4f electrons held in the core, so their moment and levels are left out. Its PAW file is pslibrary's, regenerated with an added f projector that was set by agreement with VASP.", "A partly filled 5f shell has several states in r²SCAN, and a calculation can end in one that is up to 0.1 eV per atom above the lowest, with another gap and another ranking of the magnetic orders.", "The moments on neptunium are the spins alone, without the orbital moment, which opposes the spin and is usually as large or larger. The real moments on neptunium, and their order, may be quite different, or they may vanish.", "With spin–orbit coupling a gap in r²SCAN+rVV10 is usually too narrow, so it needn't be nearer the real one than the gap without.", "r²SCAN+rVV10 can choose the wrong magnetic order, or give one to a crystal that really has none."], "caution": "Some of these results are doubtful; see the notes after them.", "structure": {"cell": {"a": 7.104, "b": 12.245, "c": 8.098, "beta": 107.29}, "sites": [["Rb", "4g", 0, 0.17, 0], ["Pm", "4h", 0, 0.334, 0.5], ["Np", "2c", 0, 0, 0.5], ["S", "4i", 0.2539, 0, 0.3088], ["S", "8j", 0.2249, 0.1615, 0.6913]], "relaxed_in": "r²SCAN+rVV10", "before_relaxation": {"source": "a calculated one from the Alexandria database", "space_group": "C2/m", "cell": {"a": 7.151, "b": 12.314, "c": 8.219, "beta": 107.12}, "sites": [["Rb", "4g", 0, 0.1696, 0], ["Pm", "4h", 0, 0.3339, 0.5], ["Np", "2c", 0, 0, 0.5], ["S", "4i", 0.2539, 0, 0.3126], ["S", "8j", 0.223, 0.1615, 0.6877]]}}, "values": {"formation_energy_eV_per_atom": -2.054, "energy_above_hull_meV_per_atom": 15, "band_gap_eV": 1.48, "gap_is_direct": true, "least_direct_gap_eV": 1.48, "density_g_per_cm3": 4.4, "volume_Å3_per_atom": 30.57, "magnetic_order_without_4f_moments": "antiferromagnetic", "kind_of_order_is_decided_in_this_method": false, "net_moment_without_4f_moments_μB_per_formula_unit": 0.0, "formation_energy_with_spin_orbit_eV_per_atom": -2.052, "band_gap_with_spin_orbit_eV": 1.32, "dimensions_of_bonding": 3, "is_polar": false, "nearest_neighbours_Å": {"Np–S": 2.7, "Pm–S": 2.82, "Rb–S": 3.34}, "neighbours": {"Rb": "6 S (4 at 3.34 and 2 at 3.38 Å)", "Pm": "6 S (4 at 2.82 and 2 at 2.83 Å) [PmS₆ octahedron, angles 83 to 96°]", "Np": "6 S (2 at 2.70 and 4 at 2.72 Å) [NpS₆ octahedron, angles 87 to 93°]", "S1": "1 Np at 2.70 Å, 2 Pm at 2.82 Å and 2 Rb at 3.34 Å", "S2": "1 Np at 2.72 Å, 2 Pm at 2.82 and 2.83 Å and 2 Rb at 3.34 and 3.38 Å"}, "lowest_mixture_of_other_formulas": [{"formula": "RbPmS2", "space_group": "R-3m", "share_of_atoms": 0.682, "formation_energy_eV_per_atom": -2.145, "structure_is_by_analogy": true}, {"formula": "Np3S5", "space_group": "Pnma", "share_of_atoms": 0.182, "formation_energy_eV_per_atom": -2.07, "structure_is_from": "the Materials Project"}, {"formula": "RbNp2S6", "space_group": "Immm", "share_of_atoms": 0.102, "formation_energy_eV_per_atom": -1.56, "structure_is_from": "OQMD"}, {"formula": "PmS2", "space_group": "P2_1/c", "share_of_atoms": 0.034, "formation_energy_eV_per_atom": -2.071, "structure_is_from": "the Materials Project"}], "energy_above_that_mixture_meV_per_atom": 15}, "notes_on_the_results": {"notes": ["Through its 6 S, Pm shares edges with 3 Pm and 3 Np. Through its 6 S, Np shares edges with 6 Pm. That count leaves out Rb.", "Formation energies here have false steps from one lanthanide to the next. The energy above the hull mostly cancels these steps. These calculations overstate the lanthanides' contraction. In our r²SCAN tests against measured cells, insulators' volumes were typically 2% too large with Pr or Nd and 1 to 2% too small with Dy to Tm, against 0.5% too large with Y, La or Lu.", "Promethium and neptunium have no stable isotopes, so this crystal is radioactive.", "Its gap is called direct or indirect in the zone of the magnetic cell, which is twice as large as the crystal's primitive cell and folds its bands. r²SCAN puts the filled 5f levels of neptunium too high and the empty ones too low, so the real gap may be much wider than r²SCAN's.", "The earlier builds can't add it with PAW files that hold 4f electrons in the core. The runs started from the ground state's moments, but not from its filling of the f orbitals, and may have ended in another. The two runs' gaps are 1.39 eV with the coupling and 1.55 eV without it, and the gap that is given adds that change to the ground state's own. The run with the coupling was started afresh, and also from the state without it. The starts ended within 0.1 meV per atom of each other, and the first is given.", "Its orders lie further apart than couplings of spins could put them, mostly by their fillings of the 5f orbitals, so the order is in doubt."]}, "run_times": {"relaxation_and_ground_state": ["The learned potential PET-OMat, first guess at the structure, which DFT may not use (11 atoms): 9 s on 4 vCPUs (Intel Xeon).", "Our DFT code, r²SCAN+rVV10 single point, 7 runs (11 atoms): from 25 s (3×3×3 k-mesh, light settings) to 2.3 min (30 k-points, spin-polarised) on 4 vCPUs (Intel Xeon), summing to 8.1 min.", "Our DFT code, r²SCAN+rVV10 single point, 9 runs (spin-polarised): from 17 s (11 atoms, 48 k-points, light settings) to 11 min (44 atoms, 12 k-points, light settings) on 16 vCPUs (Intel Xeon), summing to 20 min.", "Our DFT code, r²SCAN+rVV10 single point (44 atoms, 36 k-points, spin-polarised): 37 min on 32 vCPUs (Intel Xeon).", "Our DFT code, r²SCAN+rVV10 relaxation, 3 runs (spin-polarised): from 2.5 min (11 atoms, 30 k-points, 6 steps) to 20 min (44 atoms, 12 k-points, 4 steps) on 16 vCPUs (Intel Xeon), summing to 29 min.", "Our DFT code, r²SCAN+rVV10 single point with band energies, 2 runs (22 atoms, 72 k-points, spin-polarised): 3.1 min (bands at 27 k-points) and 4.8 min (bands at 102 k-points) on 16 vCPUs (Intel Xeon).", "Our DFT code, r²SCAN+rVV10 single point with band energies (22 atoms, 12 k-points, bands at 13 k-points, spin-polarised): 62 s on 16 vCPUs (Intel Xeon).", "Our DFT code, r²SCAN+rVV10+SOC single point with band energies, 2 runs (22 atoms, 12 k-points, bands at 13 k-points, with a search for the band edges over many further k-points): 2.5 min and 3.3 min (after an SCF without the coupling) on 16 vCPUs (Intel Xeon).", "Together these used 37 vCPU-hours."]}}